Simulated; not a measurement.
{"formula": "SrCaLa2Co", "space_group": "P4/mmm", "property": "orbital make-up of the electronic states", "method": {"name": "r²SCAN, with Löwdin's projections of the states", "program": "our DFT code", "known_error": "In our tests on 61 crystals, our DFT code and VASP agreed within 0.05 eV on a centre and 1 point on a share nine times in ten, but another choice of orbitals often changes a share by 10 to 60% of itself, and typically moves a centre by 0.1 eV, or by 0.3 for an early metal's d and 0.7 for a metal's p."}, "notes": ["Our DFT code projects the states on free atoms' orbitals, made orthogonal by Löwdin's method, and our own script averages over energy, so counts and shares are approximate.", "A shell's centre is the mean energy of the middle 80% of its filled states, over all its element's atoms, and its marks are the means around their 10% and 90% points. Its count includes its share of the bonds, so a formally empty shell has one too.", "Energies are from the Fermi level, and states are counted down to −12 eV, or −17 for La 5d. A shell may have gaps between its marks, so its centre is a mean and needn't be a level. Weight in a distant band can pull a mark far out, and the centre too.", "Densities of states are of both spins, and are converged to about 5%, except beside narrow peaks and in dips. Those at the Fermi level are averaged over about 0.1 eV, so beside a steep edge they take in its tail.", "The rest of the states lies in shells that aren't named, such as most elements' outer s, or in no orbital, as between the atoms. Most metals' empty p shells aren't projected on, so their neighbours' counts and shares take in part of that weight.", "The empty d shells of Sr and Ca are projected on for the shares, and not for the counts.", "The d shells of Sr, Ca and La are wide enough to take in part of the neighbours' states, so their weight in the filled states and at the Fermi level can be too high.", "The f shell of La is empty in the free atom, so its count is mixed in from other states, and its weight in the filled states and at the Fermi level depends much on the projection.", "The remaining notes are on the crystal's structure and ground state.", "r²SCAN puts the magnetic metals Cr, Fe and Co too low in energy beside many of their compounds, so one that has been made can seem unstable, most of all where that element is among its competing phases."], "values": {"filled_shells": {"La 5d": {"electrons_per_atom": 2.5, "centre_eV": -1.3, "lower_mark_eV": -2.3, "upper_mark_eV": -0.2}, "La 4f": {"electrons_per_atom": 0.2, "centre_eV": -1.09, "lower_mark_eV": -1.9, "upper_mark_eV": -0.2}, "Co 3d": {"electrons_per_atom": 8.0, "centre_eV": -1.53, "lower_mark_eV": -2.0, "upper_mark_eV": -0.9}}, "states_at_the_fermi_level_per_eV_per_atom": 0.8, "mean_states_per_eV_per_atom_in_ranges_from_the_fermi_level": {"−1.5 to 0 eV": 1.21, "−0.3 to 0 eV": 0.99, "0 to 0.3 eV": 0.88, "0 to 1.5 eV": 1.35}, "shares_at_the_fermi_level_percent": {"La 5d": 41, "Sr 4d": 18, "Ca 3d": 10, "Co 3d": 10, "La 4f": 4, "the rest": 17}, "states_at_the_fermi_level_per_eV_per_atom_of_its_element": {"Sr 4d": 0.71, "Ca 3d": 0.41, "La 5d": 0.82, "La 4f": 0.082, "Co 3d": 0.38}}, "structure": {"cell": {"a": 5.436, "c": 6.02}, "sites": [["Sr", "1a", 0, 0, 0], ["Ca", "1c", 0.5, 0.5, 0], ["La", "2e", 0, 0.5, 0.5], ["Co", "1d", 0.5, 0.5, 0.5]], "relaxed_in": "r²SCAN", "starting_structure": "a calculated one from the Alexandria database"}, "ground_state": {"method": "r²SCAN", "program": "our DFT code", "energy_above_hull_meV_per_atom": 93, "magnetic_order": "none"}, "notes_on_the_results": {"notes": ["Within 1.5 eV of the Fermi level the density of states, per eV and atom and averaged over about 0.1 eV, is highest (1.96) at −1.35 eV. It stays above half of that from −2.18 to −0.73 eV, which reaches beyond those 1.5 eV. Within 1.5 eV of the Fermi level it is lowest (0.75) at +0.05 eV."]}, "run_times": {"this_property": ["Our DFT code, r²SCAN single point with density of states, 2 runs (5 atoms, 294 k-points, 1,584-point k-mesh for the density of states): 38 to 40 s each on 4 vCPUs (AMD EPYC).", "Of these, the runs added for the analysis of the shells (methods run: r²SCAN) used 2.5 vCPU-minutes.", "Of these, the runs added for the analysis of the Fermi level (methods run: r²SCAN) used 2.7 vCPU-minutes.", "A calculation may also rest on runs that weren't added for it."]}}